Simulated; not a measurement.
{"formula": "CaSnO3", "space_group": "Pnma", "property": "elastic stiffness", "method": {"name": "r²SCAN, from the stresses under strains of about 1% with the atoms relaxed, at 0 K", "program": "dft", "known_error": "In our tests of r²SCAN on semiconductors and insulators without moments, the bulk modulus was typically 6% from the measured one (167 crystals), and the shear modulus 4%, mostly too high (57)."}, "notes": ["The constants are the independent ones, in Voigt's notation, with x along a and y in the plane of a and b.", "The first three moduli are a polycrystal's, as Hill's means of Reuss's and Voigt's bounds, and they give the sound speeds and the Debye temperature. The hydrostatic bulk modulus is a single crystal's, in the limit of zero pressure. The minimum conductivity is Cahill's estimate of what vibrations alone would carry in the same solid fully disordered, at high temperature, and isn't the crystal's.", "An elastically stable crystal can still have unstable vibrations.", "The values leave out spin–orbit coupling.", "The remaining notes are on the crystal's structure and ground state.", "The gap in r²SCAN is typically 20 to 30% too narrow, by our tests."], "values": {"bulk_modulus_GPa": 166, "shear_modulus_GPa": 89.0, "young_modulus_GPa": 227, "poisson_ratio": 0.27, "elastically_stable": true, "elastic_constants_GPa": {"C11": 303, "C12": 102, "C13": 121, "C22": 284, "C23": 101, "C33": 265, "C44": 80.7, "C55": 90.8, "C66": 99.4}, "density_g_per_cm3": 5.55, "hydrostatic_bulk_modulus_GPa": 166, "bulk_modulus_bounds_GPa": [166, 167], "shear_modulus_bounds_GPa": [88.6, 89.4], "universal_anisotropy_index": 0.05, "bulk_over_shear_modulus": 1.87, "young_moduli_along_x_y_z_GPa": [235, 233, 203], "linear_compressibilities_along_x_y_z_per_TPa": [1.71, 2.13, 2.18], "longitudinal_sound_speed_km_per_s": 7.17, "transverse_sound_speed_km_per_s": 4.0, "mean_sound_speed_km_per_s": 4.46, "debye_temperature_K": 574, "minimum_lattice_thermal_conductivity_W_per_m_K": 1.6}, "measured": ["The measured bulk modulus is 162.6 GPa, at room temperature, by x-ray diffraction under pressure, on a single crystal (Kung et al., Physics and Chemistry of Minerals, 2001).", "The measured isotropic shear modulus is 89.3 GPa, at room temperature, by ultrasonic interferometry, on a polycrystal (Kung et al., Physics and Chemistry of Minerals, 2001).", "Crystals usually soften as they warm, so a modulus that is measured at room temperature tends to lie below the true one at 0 K.", "Measured: bulk modulus 166 GPa (powder, ultrasonic interferometry).", "Measured: bulk modulus 167.2 GPa (powder, ultrasonic interferometry).", "Measured: density 5.572 g/cm³ (perovskite type, X-ray cell volume).", "Measured: longitudinal speed of sound 6.97 km/s (orthorhombic, polycrystal).", "Measured: transverse speed of sound 3.87 km/s (perovskite structure, polycrystal).", "Measured: transverse speed of sound 4.02 km/s (orthorhombic, polycrystal)."], "structure": {"cell": {"a": 5.684, "b": 7.894, "c": 5.513}, "sites": [["Ca", "4c", 0.0533, 0.25, 0.4859], ["Sn", "4a", 0, 0, 0], ["O", "4c", 0.4615, 0.25, 0.6034], ["O", "8d", 0.2012, 0.5542, 0.6978]], "relaxed_in": "r²SCAN", "starting_structure": "a measured one from the Crystallography Open Database"}, "ground_state": {"method": "r²SCAN", "program": "dft", "energy_above_hull_meV_per_atom": 0, "magnetic_order": "none"}, "run_times": {"this_property": ["r²SCAN relaxation in a fixed cell for the elastic constants, 7 runs (20 atoms, 72 k-points): from 15 s (3 steps) to 40 s (5 steps) on 16 vCPUs (AMD EPYC), summing to 3.4 min."]}}